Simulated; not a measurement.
{"property": "migration barrier of a dopant or an impurity", "host": "Si", "host_structure": "diamond-cubic", "guest": "Ta", "defect": "interstitial Ta", "charge": 0, "unpaired_electrons": 1, "choice_of_charge": "A rough first look in r²SCAN tried the charges +2, +1 and 0. This one was taken as the lowest of those over part of the gap. It needn't be the stable one at a given Fermi level.", "definition": "The highest point of the lowest path that was found on which the guest can travel without end in at least one direction, counted from the defect's lowest form (a form is a relaxed local minimum), at a fixed charge and spin. As for diffusion in equilibrium, the path needn't pass through that form, though a guest that starts there has to get out of it first. The guest may take a host atom's site while that atom stays beside it (within 3.3 Å for the lowest form, unless the path has a lower one, and about 4.7 Å on the way, or 0.3 Å more in the larger cell). It leaves out the energy to form the defect, and any trapping at others.", "method": "Plane-wave PAW DFT in our DFT code, on the host's r²SCAN lattice, with the supercell fixed and all atoms free. Forms were relaxed from many starts and joined by climbing-image elastic bands, in r²SCAN at 420 eV, in 64 sites with 2×2×2 k-points. The search then went on from its low forms and hops in 216 sites with one mean-value k-point. In all it took 99 relaxations and 43 bands in r²SCAN. r²SCAN's barrier is from single points on the deciding structures, at 520 eV with 2×2×2 k-points. HSE06's adds to each of those the change from r²SCAN to HSE06 in the 64-site cell, where both relaxed the forms and the bands. HSE06 had no search of its own. The number of unpaired electrons was held, and a path on which it changes could be lower. There is no zero-point, thermal, spin–orbit or added dispersion term.", "known_errors": "Against measured barriers of interstitials, r²SCAN missed 13 in covalent semiconductors, mostly silicon, by 0.11 eV on average (at worst 0.75 too low); 5 of H, Li and He in TiO₂, SnO₂ and In₂O₃ by 0.42 eV on average (at worst 1.15 too low); and 10 loosely measured ones, most in nitrides, by 0.43 eV on average (at worst 1.15 too low). HSE06 did about as well. None was of a halogen or in HfO₂, ZrO₂ or Al₂O₃, and a measured barrier can include trapping or be along a harder direction. The search can miss a lower form or path. A second one, with other random starts and twice the effort, moved 3 of 97 barriers by over 0.1 eV. VASP, on the same structures, came within 0.02 eV of 18 r²SCAN barriers of closed-shell defects in hosts with a gap, on average, and 0.11 at worst.", "doubts": ["Some of these results are doubtful; see the notes after them."], "migration_barrier_eV": {"r2SCAN": 2.57, "HSE06": 2.59}, "r2SCAN_barrier_is_for_travel": "in all three dimensions", "directions": {"about": "These are r²SCAN's as relaxed, and those by extent count from form A. Directions and planes are in the conventional cell, and stand for their equivalents, which together may span more dimensions than one path does. All but the lowest had a lighter search, and so are upper bounds.", "r2SCAN_barriers_by_extent_of_travel_eV": {"in all three dimensions": 2.54}}, "path": {"about": "Structures and energies here are r²SCAN's as relaxed, before the final single points, and energies count from form A. A letter stands for all of a form's copies by symmetry, and a hop may be taken either way. Up to five of the lowest forms are listed, with those on the path. Other atoms than those named may lie well off their sites.", "forms": {"A": {"r2SCAN_energy_eV": 0.0, "is": "Ta between the sites. Nearest to the guest are 4 Si at 2.44 to 2.50 Å and 6 Si at 2.71 to 2.81 Å."}, "B": {"r2SCAN_energy_eV": 2.56, "is": "Ta 0.4 Å from a site of Si, with a displaced Si atom 2.4 Å from it. Nearest to the guest are 5 Si at 2.38 to 2.55 Å."}, "C": {"r2SCAN_energy_eV": 2.61, "is": "Ta on a site of Si, with a displaced Si atom 2.5 Å from it. Nearest to the guest are 5 Si at 2.49 to 2.52 Å."}}, "hops": [{"hop": 1, "between": ["A", "A"], "largest_moves": "Ta by 2.4 Å", "r2SCAN_energies_along_it_eV": [0.0, 1.01, 2.54, 1.96, 0.32, 0.03], "is_the_highest": true, "its_moments_or_occupations_change_on_the_way": true}], "a_sequence_of_hops_that_repeats": [1], "at_the_highest_saddle": "Nearest to the guest are 6 Si at 2.45 to 2.53 Å."}, "other_spins_with_energies_over_this_lowest_form": [{"unpaired_electrons": 3, "lowest_form_eV": {"r2SCAN": 0.4, "HSE06": 0.44}, "top_of_its_path_eV": {"r2SCAN": 2.43, "HSE06": 2.36}}, {"unpaired_electrons": 5, "lowest_form_eV": {"r2SCAN_in_the_smaller_cell": 0.84}, "top_of_its_path_eV": {"r2SCAN_in_the_smaller_cell": 2.83}}], "r2SCAN_as_relaxed_by_sites_in_the_supercell_eV": {"64": 2.6, "216": 2.54, "64, for the larger cell's form and saddle": 2.61}, "structures": {"about": "The cells are the host's r²SCAN ones. The atoms are those within 4.5 Å of the guest, in Å from it, as r²SCAN relaxed them. The saddle needn't lie beside the lowest form.", "space_group": "Fd-3m (227)", "conventional_cell_ang": [[5.444, 0.0, 0.0], [0.0, 5.444, 0.0], [0.0, 0.0, 5.444]], "supercell_ang": [[0.0, -16.332, 0.0], [-16.332, 0.0, 0.0], [0.0, 0.0, -16.332]], "lowest_form": ["Ta 0.00 0.00 0.00", "Si -1.43 1.39 -1.40", "Si -1.44 -1.41 1.40", "Si 1.38 -1.46 -1.46", "Si 1.40 1.46 1.47", "Si 2.71 0.01 0.00", "Si 0.01 0.03 2.77", "Si 0.01 2.77 0.02", "Si 0.01 -0.02 -2.78", "Si 0.00 -2.78 -0.03", "Si -2.81 0.00 0.00", "Si 4.06 -1.36 1.36", "Si 4.06 1.36 -1.36"], "highest_saddle": ["Ta 0.00 0.00 0.00", "Si 0.61 0.81 2.24", "Si -0.61 -0.80 -2.24", "Si 2.23 -0.85 0.60", "Si -2.23 0.85 -0.60", "Si 0.77 -2.29 -0.73", "Si -0.77 2.29 0.73", "Si 2.00 2.01 -2.01", "Si -2.00 -2.01 2.01", "Si 3.44 0.66 -0.70", "Si -3.45 -0.66 0.70", "Si 0.67 3.46 -0.68", "Si -0.68 -3.46 0.68", "Si -0.71 -0.67 3.47", "Si 0.71 0.67 -3.47"]}, "notes_on_the_results": {"doubts": ["If the spin changes on the way, to 3 unpaired electrons, the barrier in r²SCAN could be as low as 2.43 eV. The crossing between the spins wasn't calculated.", "If the spin changes on the way, to 3 unpaired electrons, the barrier in HSE06 could be as low as 2.36 eV. The crossing between the spins wasn't calculated."]}, "warnings_in_any_run_including_those_set_aside": {"cutoff_below_recommended": "The cutoff of 420 eV is below the recommended 500 eV.", "lost_moment": "At image 1 and image 3: An atom or the cell lost its initial magnetic moment.", "changed_orbitals": "An atom's p, d or f electrons moved to other orbitals or atoms between two SCF runs.", "changed_spin": "The magnetic moment of an atom or the cell changed by 0.1 Bohr magnetons between two SCF runs.", "neb_electronic_states": "The barrier may be based on energies from two different electronic states.", "neb_end_point": "The last end point has a residual force of 0.145 eV/Å, so the barrier from this end point is underestimated."}, "run_times": ["a first look at one charge, with several r²SCAN relaxations side by side, in our DFT code (65 atoms): 610 s on 16 vCPUs (AMD EPYC).", "a stretch of the search, which is many r²SCAN relaxations and elastic bands, in our DFT code, 6 runs (65 to 217 atoms): 578 to 6,747 s each on 16 vCPUs (AMD EPYC).", "r²SCAN single point, in our DFT code, 10 runs (65 atoms): 23 to 94 s each on 16 vCPUs (AMD EPYC).", "a stretch of the search, which is many r²SCAN relaxations and elastic bands, in our DFT code (217 atoms): 3,086 s on 32 vCPUs (AMD EPYC).", "r²SCAN single point, at the higher cutoff and on the finer mesh, in our DFT code, 5 runs (217 atoms): 313 to 649 s each on 16 vCPUs (AMD EPYC).", "relaxations in r²SCAN and then in HSE06, in our DFT code, 2 runs (65 atoms): 302 to 316 s each on 16 vCPUs (AMD EPYC).", "elastic bands in r²SCAN and then in HSE06, with their ends' relaxations, in our DFT code, 3 runs (65 atoms): 1,191 to 2,142 s each on 16 vCPUs (AMD EPYC).", "elastic bands in r²SCAN and then in HSE06, with their ends' relaxations, in our DFT code, 4 runs (65 atoms): 1,188 to 1,575 s each on 32 vCPUs (AMD EPYC).", "HSE06 single point, in our DFT code, 2 runs (65 atoms): 243 to 308 s each on 16 vCPUs (AMD EPYC)."]}